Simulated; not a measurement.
{"formula": "CsAu", "space_group": "Pm-3m", "property": "relaxed structure and ground state", "method": {"name": "PBE", "program": "dft", "in_general": "The crystal is relaxed with density functional theory in a plane-wave PAW code, using PBE, a GGA functional, with spin. DFT starts from a learned potential's guess (PET-MAD or PET-OMat) where that lies near the starting structure, and from the starting structure too where the guess goes far. A few collinear magnetic orders are tried wherever a moment survives, and the relaxation keeps the starting symmetry unless such an order lowers it. All this is at 0 K, for perfectly ordered crystals, without zero-point energy, spin–orbit coupling, a Hubbard U or long-range dispersion forces."}, "structure": {"cell": {"a": 4.372}, "sites": [["Cs", "1a", 0, 0, 0], ["Au", "1b", 0.5, 0.5, 0.5]], "relaxed_in": "PBE", "starting_structure": "a measured one from the Crystallography Open Database", "before_relaxation": {"space_group": "Pm-3m", "cell": {"a": 4.258}, "sites": [["Cs", "1a", 0, 0, 0], ["Au", "1b", 0.5, 0.5, 0.5]]}}, "values": {"volume_Å3_per_atom": 41.79, "density_g_per_cm3": 6.55, "formation_energy_eV_per_atom": -0.321, "band_gap_eV": 1.08, "least_direct_gap_eV": 1.78, "magnetic_order": "none"}, "measured": ["Measured at 293 K: a = 4.258 Å (Zachwieja, Zeitschrift für anorganische und allgemeine Chemie 619, 1095, 1993; COD 1517937). The relaxed volume is 8.2% larger."], "notes_on_the_results": {"notes": ["Relaxed CsAu: space group Pm-3m, 2 atoms in the primitive cell, 41.79 Å³ per atom, 6.55 g/cm³", "Neighbours: Cs has 8 Au at 3.79 Å and 6 Cs at 4.37 Å. Au has 8 Cs at 3.79 Å [cube].", "Formation energy: −0.321 eV per atom, from bcc Cs (space group Im-3m) and fcc Au (space group Fm-3m).", "Magnetism: no moments survive from a start with parallel spins.", "Band gap (PBE): 1.08 eV, indirect, from R to X. The least direct gap is 1.78 eV, at R."]}, "run_times": {"this_calculation": ["PBE single point (2 atoms, 108 k-points, spin-polarised): 2 s on 4 vCPUs (AMD EPYC).", "PBE relaxation, 2 runs (2 atoms): 3 s (108 k-points, 8 steps) and 3 s (500 k-points, 4 steps) on 4 vCPUs (AMD EPYC).", "PBE single point with band energies, 3 runs (2 atoms, 108 k-points): from 1 s (bands at 50 k-points) to 1 s (bands at 7 k-points) on 4 vCPUs (AMD EPYC), summing to 3 s.", "Together these used 44 vCPU-seconds."]}}